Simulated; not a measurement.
{"formula": "Sb2O2(Se2O5)(SeO3)2", "space_group": "Pc", "property": "relaxed structure and formation energy", "method": {"name": "r²SCAN", "program": "dft", "known_error": "On oxides and halides in our tests, it missed measured formation enthalpies by 0.07 eV per atom and volumes by 1% on average. Its competing phases and elements may have used any of our builds. Put on one zero, their energies agreed within 0.13 meV per atom in nine of ten, but about one magnetic run in fifty ended in another state."}, "notes": ["A learned potential took the relaxation's first steps, and DFT finished it. No distortion of lower symmetry was looked for, except any that an order of spins or orbitals brings, so the crystal may be unstable against one.", "The values with spin–orbit coupling rest on a further run, with no atom moved. All the others leave it out.", "The hull is built from a list of measured and predicted phases of these elements, in the same method. Most of those were relaxed by a learned potential and then loosely by DFT, which in a few left the potential's cell as it was.", "A label such as Sb1 counts that element's sites, in the structure's order.", "The formation energy is relative to rhombohedral Sb, trigonal Se and O₂ molecules.", "Our list of phases has no other structure of this formula, so none was compared.", "The gap in r²SCAN is typically 20 to 30% too narrow, by our tests."], "values": {"formation_energy_eV_per_atom": -0.973, "energy_above_hull_meV_per_atom": 0, "cohesive_energy_eV_per_atom": 3.72, "band_gap_eV": 2.8, "gap_is_direct": true, "least_direct_gap_eV": 2.8, "density_g_per_cm3": 4.77, "volume_Å3_per_atom": 14.07, "magnetic_order": "none", "formation_energy_with_spin_orbit_eV_per_atom": -0.967, "band_gap_with_spin_orbit_eV": 2.8, "least_direct_gap_with_spin_orbit_eV": 2.8, "dimensions_of_bonding": 3, "is_polar": true, "nearest_neighbours_Å": {"Se–O": 1.63, "Sb–O": 1.92}, "neighbours": {"Sb1 and Sb2": "6 O at 1.92 to 2.02 Å [SbO₆ octahedron, angles 84 to 96°]", "Se1, Se2 and Se3": "3 O at 1.63 to 1.82 Å [SeO₃ trigonal pyramid]", "Se4": "3 O (1 at 1.63, 1 at 1.77 and 1 at 1.83 Å) [SeO₃ trigonal pyramid]", "O1 and O6": "2 Sb at 1.92 to 1.94 Å (141° apart)", "O2, O3, O4, O5, O7, O8, O12 and O13": "1 Se at 1.70 to 1.77 Å and 1 Sb at 1.98 to 2.02 Å (Se–O–Sb 133 to 154°)", "O9 and O11": "1 Se at 1.63 Å", "O10": "2 Se at 1.82 and 1.83 Å (127° apart)"}, "shortest_distances_of_other_pairs_Å": {"Sb–Sb": 3.65}, "lowest_mixture_of_other_formulas": [{"formula": "SeO2", "space_group": "P4_2/mbc", "share_of_atoms": 0.632, "formation_energy_eV_per_atom": -0.705, "structure_is_from": "the Materials Project"}, {"formula": "Sb2O5", "space_group": "C2/c", "share_of_atoms": 0.368, "formation_energy_eV_per_atom": -1.415}], "energy_above_that_mixture_meV_per_atom": -7}, "structure": {"cell": {"a": 11.117, "b": 6.852, "c": 7.29, "beta": 105.65}, "sites": [["Sb", "2a", 0, 0.0002, 0], ["Sb", "2a", 0.3522, 0.4981, 0.9351], ["Se", "2a", 0.0196, 0.4277, 0.7643], ["Se", "2a", 0.333, 0.0709, 0.1725], ["Se", "2a", 0.6673, 0.4346, 0.1372], ["Se", "2a", 0.688, 0.0177, 0.5036], ["O", "2a", 0.0012, 0.0938, 0.2495], ["O", "2a", 0.0347, 0.2784, 0.5817], ["O", "2a", 0.1709, 0.4452, 0.897], ["O", "2a", 0.1817, 0.0543, 0.0385], ["O", "2a", 0.319, 0.2222, 0.3541], ["O", "2a", 0.3479, 0.4064, 0.6833], ["O", "2a", 0.387, 0.2183, 0.0212], ["O", "2a", 0.5338, 0.4543, 0.4876], ["O", "2a", 0.5806, 0.0766, 0.3119], ["O", "2a", 0.6826, 0.2475, 0.9682], ["O", "2a", 0.7693, 0.4134, 0.5959], ["O", "2a", 0.8184, 0.0507, 0.4122], ["O", "2a", 0.9672, 0.2797, 0.9156]], "relaxed_in": "r²SCAN", "before_relaxation": {"source": "a guess, made by putting other elements into another crystal's structure, and relaxing or resizing it with learned potentials", "space_group": "Pc", "cell": {"a": 11.146, "b": 6.907, "c": 7.28, "beta": 105.42}, "sites": [["Sb", "2a", 0, 0.0004, 0], ["Sb", "2a", 0.3509, 0.4975, 0.9381], ["Se", "2a", 0.0211, 0.4239, 0.7634], ["Se", "2a", 0.3302, 0.0734, 0.175], ["Se", "2a", 0.6661, 0.434, 0.1405], ["Se", "2a", 0.6896, 0.0196, 0.5171], ["O", "2a", 0.0007, 0.0986, 0.2492], ["O", "2a", 0.044, 0.274, 0.5866], ["O", "2a", 0.1694, 0.444, 0.9062], ["O", "2a", 0.1812, 0.0584, 0.0324], ["O", "2a", 0.3122, 0.2249, 0.3537], ["O", "2a", 0.3466, 0.4023, 0.6863], ["O", "2a", 0.3883, 0.2207, 0.0294], ["O", "2a", 0.532, 0.4585, 0.4873], ["O", "2a", 0.5803, 0.0785, 0.3284], ["O", "2a", 0.6844, 0.2422, 0.9791], ["O", "2a", 0.7678, 0.418, 0.5937], ["O", "2a", 0.8195, 0.0562, 0.4225], ["O", "2a", 0.9628, 0.2756, 0.907]]}}, "notes_on_the_results": {"notes": ["Through its 6 O, each Sb shares corners with 2 Sb (Sb–O–Sb 141°) and 4 Se. Through their 3 O, Se1 and Se2 each share corners with 3 Sb. Through their 3 O, Se3 and Se4 each share corners with 1 Sb and 1 Se (Se–O–Se 127°).", "The relaxed crystal is itself among the listed phases, one built by analogy with a form of Nb₂Se₄O₁₃.", "No moments survive from a start with parallel spins.", "The band gap is direct, at the zone-boundary point k = (0.5, 0.5, 0). Here k is in the reciprocal axes of the conventional cell."]}, "run_times": {"relaxation_and_ground_state": ["The learned potential PET-MAD, first guess at the structure, which DFT may not use (38 atoms): 20 s on 4 vCPUs (AMD EPYC).", "r²SCAN single point, 2 runs (38 atoms): 24 s (24 k-points, spin-polarised) and 27 s (80 k-points) on 16 vCPUs (AMD EPYC).", "r²SCAN single point (38 atoms, 12 k-points): 22 s on 4 vCPUs (AMD EPYC).", "r²SCAN relaxation (38 atoms, 24 k-points, 9 steps): 28 s on 16 vCPUs (AMD EPYC).", "r²SCAN single point with band energies, 3 runs (38 atoms, 24 k-points): from 16 s (bands at 11 k-points) to 36 s (bands at 68 k-points) on 16 vCPUs (AMD EPYC), summing to 87 s.", "r²SCAN+SOC single point with band energies (38 atoms, 12 k-points, bands at 13 k-points): 48 s on 16 vCPUs (AMD EPYC).", "Together these used 60 vCPU-minutes."]}}